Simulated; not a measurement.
{"formula": "YF3", "space_group": "Cmcm", "property": "electric field gradients and quadrupole couplings", "method": {"name": "r²SCAN", "program": "dft", "known_error": "In our tests on 74 crystals, 83 quadrupole couplings of various elements lay typically 10% from the measured ones, and within 25% four times in five, though small ones can be far off."}, "notes": ["The gradients are for atoms at rest. Vzz is the tensor's principal value of largest size. A site's number counts its element's sites in the structure's order.", "The remaining notes are on the crystal's structure and ground state.", "The gap of a halide in r²SCAN is typically 25 to 35% too narrow, by our tests."], "structure": {"cell": {"a": 3.588, "b": 7.747, "c": 6.886}, "sites": [["Y", "4c", 0, 0.2511, 0.25], ["F", "4c", 0, 0.5506, 0.25], ["F", "8f", 0, 0.1565, 0.5663]], "relaxed_in": "r²SCAN", "starting_structure": "a calculated one from the Open Quantum Materials Database"}, "values": {"sites": {"Y": {"Vzz_1e21_V_per_m2": 6.08, "asymmetry": 0.24}, "F1": {"Vzz_1e21_V_per_m2": -4.77, "asymmetry": 0.47, "Vzz_axis": "along c"}, "F2": {"Vzz_1e21_V_per_m2": -4.0, "asymmetry": 0.38, "Vzz_axis": "at 67° to its shortest bond (to Y)"}}}, "ground_state": {"method": "r²SCAN", "program": "dft", "energy_above_hull_meV_per_atom": 27, "magnetic_order": "none"}, "notes_on_the_results": {"notes": ["By Löwdin's projections, F1's p orbital along the axis of Vzz holds 1.92 electrons, and the two across it 1.86 each on average; F2's p orbital along the axis of Vzz holds 1.91 electrons, and the two across it 1.85 each on average. These counts move charge from anions to cations, so they compare only between sites with like neighbours, and to about 0.03 electron. In our tests an imbalance of under 0.2 electron followed the gradient poorly.", "The remaining notes are on the crystal's structure and ground state.", "The crystal lies 27 meV per atom above another structure of this formula, a measured one (COD 4124705) in space group Pnma."]}, "run_times": {"this_property": ["r²SCAN single point with electric field gradients (8 atoms, 432 k-points): 6 s on 4 vCPUs (AMD EPYC).", "r²SCAN single point (8 atoms, 432 k-points): 8 s on 4 vCPUs (AMD EPYC).", "Together these used 56 vCPU-seconds."]}}